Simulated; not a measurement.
{"formula": "Lu2Mo4O15", "space_group": "P2_1/c", "property": "refractive index and optical absorption", "method": {"name": "r²SCAN by independent particles, moved to HSE06's gap, without excitons, local fields, phonons or spin–orbit coupling", "program": "dft", "known_error": "In our tests on 54 crystals with direct gaps over 1.2 eV, it missed the refractive index measured below the gap by 3% on average, while Abbe numbers were about a quarter too high, and absorption near the edge was often only half the measured."}, "notes": ["r²SCAN puts lutetium's filled 4f level too high, so it may form the valence top here or mix into it, where a real crystal's doesn't.", "The onsets share the error of HSE06's gap. In our tests on 35 oxides of early transition metals to which it gave over 4 eV, HSE06's gap was always wider than the measured one, mostly an edge of absorption, by 1.0 eV on average.", "Coordinates of k are in the reciprocal axes of the conventional cell.", "The remaining notes are on the crystal's structure and ground state.", "In a wide-gap oxide of Ti, V, Nb, Ta, Mo or W, the gap in r²SCAN is typically 0 to 15% below the measured edge of absorption, by our tests."], "structure": {"cell": {"a": 6.743, "b": 9.487, "c": 10.467, "beta": 105}, "sites": [["Lu", "4e", 0.2894, 0.0225, 0.7249], ["Mo", "4e", 0.1196, 0.0969, 0.1568], ["Mo", "4e", 0.4211, 0.7432, 0.9902], ["O", "2a", 0, 0, 0], ["O", "4e", 0.0493, 0.0295, 0.2944], ["O", "4e", 0.1125, 0.2198, 0.6472], ["O", "4e", 0.256, 0.6353, 0.3825], ["O", "4e", 0.2808, 0.6524, 0.0845], ["O", "4e", 0.3793, 0.0559, 0.1835], ["O", "4e", 0.3779, 0.1657, 0.8993], ["O", "4e", 0.475, 0.1242, 0.603]], "relaxed_in": "r²SCAN", "starting_structure": "a calculated one from the Materials Project"}, "values": {"refractive_index_at_long_wavelengths": 2.01, "electronic_permittivity": 4.02, "refractive_index_at_589_nm": 2.06, "refractive_index_at_589_nm_by_polarisation": {"at 45° from c": 2.01, "along b": 2.08, "at 30° from a": 2.08}, "birefringence_at_long_wavelengths": 0.064, "birefringence_at_589_nm": 0.068, "abbe_number": 26, "onset_of_direct_absorption_at_1_per_μm_eV": 4.86, "onset_above_band_gap_eV": 0.08, "onset_of_direct_absorption_at_10_per_μm_eV": 4.97, "direct_absorption_at_589_nm_per_μm": 0, "efficiency_of_an_ideal_solar_cell_0.5_μm_thick_by_direct_absorption_percent": 0.0}, "ground_state": {"method": "r²SCAN", "program": "dft", "energy_above_hull_meV_per_atom": 0, "magnetic_order": "none"}, "notes_on_the_results": {"notes": ["Every transition is moved up by 1.05 eV, which makes the least direct gap 4.84 eV, as in HSE06. The band gap in HSE06 is 4.77 eV, and without phonons nothing is absorbed between the two.", "The transition across r²SCAN's least direct gap, at a point near k = (0.08, 0, −0.03), is forbidden or nearly so: its Kane energy 2|p|²/m is under 0.01 eV. The first transition at that point whose mean Kane energy is 1 eV or more lies 0.99 eV higher.", "The polarisations' onsets lie close together: their spread, from where one reaches 1 per μm to where all do, is 0.05 eV.", "Up to 12 eV, the mean ε₂, smoothed, has peaks of 8.1 at 6.1 eV, 4.7 at 8.1 eV, 4.5 at 10.0 eV and 4.2 at 11.4 eV."]}, "run_times": {"this_property": ["HSE06 single point with band energies (42 atoms, 12 k-points, bands at 10 k-points): 50 s on 32 vCPUs (AMD EPYC).", "r²SCAN single point with independent-particle optics, 2 runs (42 atoms, 24 k-points): 47 s (1 k-point for the optics, 135 empty bands) and 15 min (194 empty bands) on 16 vCPUs (AMD EPYC).", "Together these used 4.6 vCPU-hours."]}}